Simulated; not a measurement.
{"subject": "A step of wet etching: the Al–As bond of Al(OH)₂(H₂O)–AsH₂, attacked in water by OH⁻, with 3 further water molecules", "context": "The cluster is a free molecule that stands for one site of AlAs, with no lattice to hold it. A metal starts with at most four neighbours here, fewer than it has in many solids, and so may react far more easily than its film. Its levels include its uptake of water, which is taken to be fast, so they aren't like for like with a nonmetal's. It can take up only the case's own few waters, which it shares with any second metal, so it may still have too few. The etchant is met in TMAH, KOH and ammonia baths. Clusters and etchants are crossed systematically, so this needn't be a workable etch, and one step's rate isn't a film's etch rate.", "cluster_smiles": "[OH][Al:1]([OH])(<-[OH2])[AsH2:2]", "etchant_smiles": "[OH-:3]", "numbered_atoms": "1 is the centre, 2 leaves it, and 3 or an atom like it attacks. Protons on N, O, S and halogens are free to move, so the names are of the starting forms.", "total_charge": -1, "method": {"search": "A learned potential (OrbMol-v2), with a correction for the solvent that we fitted to DFT, searched at random for the complexes, intermediates and saddles, with protons passing directly or by way of the other molecules. It kept only paths on which the named etchant breaks the named bond, though a water may bind the centre too, and which leave the cluster's other bonds whole. So an attack by another of the molecules, on another bond or on a capping group may be faster. Most of that search ran on a quicker network that we taught to copy the potential, which then refined the lowest. A second search tried more of the waters on each metal, and other ways of sharing them and their protons, at the minima and saddles of the likelier paths, and a third did so again at those that then seemed to decide the barrier. DFT converged those that seemed clearly lower, and ωB97M-V chose among them. B3LYP-D4 binds each of a metal's ligands about 10 kJ/mol more weakly than ωB97M-V. That, and its liking for H₃O⁺, were then allowed for in choosing those forms, the paths and the side wells. All structures are closed shells, so no path by way of radicals, or of the solid's own electrons and holes, was searched.", "structures_and_vibrations": "B3LYP-D4 in PySCF, in a C-PCM continuum of water with SMD's radii (but at least 2 Å for metals), then converged the lowest candidates, followed each saddle downhill to both its ends by relaxations in short steps, and gave the vibrations, by differences of its forces. Its basis is def2-SVP on H to F, and def2-TZVP on heavier atoms without the main groups' f functions, with diffuse functions on N, chalcogens and halogens. Every structure, vibration and energy here is from DFT or beyond. ", "energies": "Final energies are single points by PySCF, in the def2-TZVPD basis with density fitting, in SMD's continuum of water at 25 °C, with SMD18's radii for Br and I and at least 2 Å for each metal. Elements past Kr have def2's scalar-relativistic core potentials, and there is no other relativity, no spin–orbit coupling and no counterpoise correction. The second continuum is C-PCM, with 1.2 times the van der Waals radii (1.32 Å for H, and at least 2.4 Å for metals) and no surface tensions. The values in a vacuum are on the same structures. There most ions with two or more negative charges don't bind their last electrons, which only the basis holds in. CCSD(T) is a composite estimate of its basis limit in a vacuum, with ωB97M-V's solvation energy added: Hartree–Fock in quadruple zeta, MP2's correlation extrapolated from triple and quadruple zeta (both by PySCF), and Psi4's DLPNO-CCSD(T) less its local MP2 in triple zeta, with its normal cut-offs, but for a tight one on pairs and looser ones on triples. The bases are jun-cc-pV(n+d)Z for H, B to F and Al to Cl, cc-pwCVnZ for the d block, and aug-cc-pwCVnZ less its highest diffuse shell for the heavier p block, with core potentials from Cu on. The d block's outer cores and the heavier p block's d shells are correlated, and other cores are frozen. On 14 small reactions of ours, the local approximation was 0.014 eV (0.6% of their mean size) from canonical CCSD(T) on average, and at most 0.04 eV (3%), and bound every complex a little too weakly.", "charges_and_bond_orders": "Charges, Wiberg's bond orders (both in intrinsic atomic orbitals) and frontier levels are ωB97M-V's in SMD. Atoms are numbered by their lines in that point's own structure, and angles are in degrees.", "free_energies": "A free energy adds to each method's energy the zero-point and thermal terms of a rigid rotor and harmonic oscillator, with Grimme's free-rotor entropy for soft modes, at 1 mol/L. Each state is the lowest arrangement that was found for it, with no symmetry number or entropy of conformers, so values are for one bond. Changes of conformer and of hydrogen bonds, the moves of protons away from an intermediate's centre or within the reactants' and products' complexes, and a metal's uptake of water are all taken to be fast.", "barriers_and_rates": "The barrier is the largest rise in free energy along the path, from the separate reactants, their complex, or any intermediate that is reached before that rise's top. B3LYP-D4, with estimated thermal terms, judges which minima off the path are so reached. But where such a minimum seemed deep enough to raise the barrier, and its way in lay within about 30 kJ/mol of that top, ωB97M-V at 25 °C settles it for all methods. Every method's barrier is along the path that is lowest by ωB97M-V, which needn't be its own lowest. Rates are Eyring's, with no tunnelling or recrossing. The continuum is that of pure water at 25 °C at every temperature, which is a rough stand-in for a hot or concentrated bath, and its own entropy is counted in the energy. Bringing molecules together costs a gas's entropy here, so a barrier from the separate reactants probably grows too fast with temperature, by roughly 15 kJ/mol in 100 K, and these rates give no reliable activation energy."}, "known_errors": "These calculations missed their check against measurements, in every method. On 31 measured rates of molecules in water, ωB97M-V's barriers are 13 kJ/mol (17%) off on average, which is over a hundredfold in rate. It orders 49 of 53 clearly different pairs of molecules' rates rightly, but its differences are about as far off as the measured ones are large. Against 19 etch rates of Si, Ge and their compounds, each taken as one site's barrier, it's 27 kJ/mol (30%) off, and orders only 16 of 21 clear pairs rightly, so it doesn't predict selectivities. Its 22 activation energies are 30 kJ/mol (51%) too low on average. No molecule tested an oxidation, fluoride's attack on Si, or any bond of Si or Ge but Si–O, and nothing tested HfO₂, ZrO₂, a low-k film or any III–V compound but AlN. For metals, ωB97M-V's barriers are 15 kJ/mol (29%) too low on average for eight exchanges on dissolved Al and Ga. Against nine etch rates of metals' oxides they are 44 (54%) too low, and order only 8 of 14 clear pairs rightly. Water's own path also runs in such a bath, so a barrier above water's doesn't mean that this etchant slows the step. In our own tests, three new searches in place of the one, with an earlier and less thorough way of following them up, moved 102 barriers by 4 kJ/mol (6%) on average, 13 of them by over 10, and by at most 26. Converging and vibrating the structures again in a triple-zeta basis on every atom moved 21 smaller cases' barriers by 1.2 kJ/mol (1.4%) on average, and by at most 4. The forces leave out the grid's response. Adding it, on a finer grid, moved 34 structures' free energies by 0.3 kJ/mol on average (0.4% of a typical barrier), and by at most 3.", "separate_reactants": {"about": "The zero of every level is the cluster alone at 1 mol/L, and the etchant together with its waters at 1 mol/L, each in the continuum. Its metal has taken up no more water there, so the other levels include any that it then binds.", "cluster": {"centre": "Al2", "centre's_charge": 1.34, "centre's_neighbours": [{"atoms": "Al2–As5", "group": "AsH₂, which leaves", "length_ang": 2.455, "bond_order": 0.82, "charge": -0.32}, {"atoms": "Al2–O1", "group": "OH", "length_ang": 1.747, "bond_order": 0.64, "charge": -1.0, "hydrogen_bonds_accepted": 0, "angle_from_the_leaving_atom": 115}, {"atoms": "Al2–O3", "group": "OH", "length_ang": 1.746, "bond_order": 0.65, "charge": -0.99, "hydrogen_bonds_accepted": 0, "angle_from_the_leaving_atom": 116}, {"atoms": "Al2–O4", "group": "OH₂", "length_ang": 1.915, "bond_order": 0.35, "charge": -0.7, "hydrogen_bonds_accepted": 0, "angle_from_the_leaving_atom": 111}], "highest_filled_eV": -8.456, "lowest_empty_eV": 0.601}, "etchant_with_its_waters": {"molecules": "OH⁻ + 3 H₂O", "highest_filled_eV": -9.85}}, "mechanism": "hydrolysis, in which the metal's uptake of water isn't counted as a step of its own", "lowest_path_found": [{"point": "the reactants' complex", "molecules": "AlAsH₅O₃⁻ + 4 H₂O", "free_energy_at_25_C_kJ_per_mol": {"ωB97M-V": -63.6, "PBE0-D3(BJ)": -64.1, "r²SCAN-D4": -67.5, "LC-ωPBE-D3(BJ)": -57.7, "ωB97M-V in C-PCM": -84.3}, "energy_without_thermal_terms_by_ωB97M-V_kJ_per_mol": -145.0, "centre": "Al2", "centre's_charge": 1.29, "centre's_neighbours": [{"atoms": "Al2–As5", "group": "AsH₂, which leaves", "length_ang": 2.479, "bond_order": 0.8, "charge": -0.33}, {"atoms": "Al2–O1", "group": "OH", "length_ang": 1.775, "bond_order": 0.58, "charge": -0.95, "hydrogen_bonds_accepted": 1, "angle_from_the_leaving_atom": 112}, {"atoms": "Al2–O3", "group": "OH", "length_ang": 1.787, "bond_order": 0.55, "charge": -0.91, "hydrogen_bonds_accepted": 2, "angle_from_the_leaving_atom": 113}, {"atoms": "Al2–O4", "group": "OH", "length_ang": 1.777, "bond_order": 0.58, "charge": -0.95, "hydrogen_bonds_accepted": 1, "angle_from_the_leaving_atom": 111}]}, {"point": "saddle 1", "what": "Between the two ends of its descents, Al2–As5 breaks.", "unstable_mode_per_cm": "52i", "that_mode_mostly_changes": ["Al2–As5"], "free_energy_at_25_C_kJ_per_mol": {"ωB97M-V": -42.1, "PBE0-D3(BJ)": -39.7, "r²SCAN-D4": -47.0, "LC-ωPBE-D3(BJ)": -30.0, "ωB97M-V in C-PCM": -63.4}, "energy_without_thermal_terms_by_ωB97M-V_kJ_per_mol": -116.3, "centre": "Al2", "centre's_charge": 1.48, "centre's_neighbours": [{"atoms": "Al2–As5", "group": "AsH₂, which leaves", "length_ang": 3.66, "bond_order": 0.15, "charge": -0.7}, {"atoms": "Al2–O1", "group": "OH", "length_ang": 1.763, "bond_order": 0.58, "charge": -0.94, "hydrogen_bonds_accepted": 1, "angle_from_the_leaving_atom": 80}, {"atoms": "Al2–O3", "group": "OH₂", "length_ang": 1.857, "bond_order": 0.41, "charge": -0.74, "hydrogen_bonds_accepted": 0, "angle_from_the_leaving_atom": 175}, {"atoms": "Al2–O4", "group": "OH", "length_ang": 1.748, "bond_order": 0.64, "charge": -0.99, "hydrogen_bonds_accepted": 0, "angle_from_the_leaving_atom": 84}, {"atoms": "Al2–O7", "group": "OH", "length_ang": 1.765, "bond_order": 0.58, "charge": -0.96, "hydrogen_bonds_accepted": 1, "angle_from_the_leaving_atom": 73}]}, {"point": "intermediate 1", "what": "an intermediate with the bond broken, and no new group other than water on the metal", "molecules": "AlH₅O₄ + AsH₂⁻ + 3 H₂O", "free_energy_at_25_C_kJ_per_mol": {"ωB97M-V": -57.7, "PBE0-D3(BJ)": -57.2, "r²SCAN-D4": -66.9, "LC-ωPBE-D3(BJ)": -47.0, "ωB97M-V in C-PCM": -81.2}, "energy_without_thermal_terms_by_ωB97M-V_kJ_per_mol": -129.8, "centre": "Al2", "centre's_charge": 1.54, "centre's_neighbours": [{"atoms": "Al2–As5", "group": "AsH₂, which leaves", "length_ang": 4.15, "bond_order": 0.03, "charge": -0.65}, {"atoms": "Al2–O1", "group": "OH", "length_ang": 1.756, "bond_order": 0.6, "charge": -0.95, "hydrogen_bonds_accepted": 1, "angle_from_the_leaving_atom": 155}, {"atoms": "Al2–O3", "group": "OH", "length_ang": 1.745, "bond_order": 0.65, "charge": -0.99, "hydrogen_bonds_accepted": 0, "angle_from_the_leaving_atom": 84}, {"atoms": "Al2–O4", "group": "OH₂", "length_ang": 1.841, "bond_order": 0.42, "charge": -0.77, "hydrogen_bonds_accepted": 0, "angle_from_the_leaving_atom": 47}, {"atoms": "Al2–O8", "group": "OH", "length_ang": 1.756, "bond_order": 0.6, "charge": -0.94, "hydrogen_bonds_accepted": 1, "angle_from_the_leaving_atom": 78}]}, {"point": "saddle 2", "what": "Between the two ends of its descents, H12 moves from O4 to As5.", "unstable_mode_per_cm": "1096i", "that_mode_mostly_changes": ["O4–H12", "As5–H12"], "free_energy_at_25_C_kJ_per_mol": {"ωB97M-V": -58.6, "PBE0-D3(BJ)": -60.5, "r²SCAN-D4": -74.4, "LC-ωPBE-D3(BJ)": -49.4, "ωB97M-V in C-PCM": -81.8}, "energy_without_thermal_terms_by_ωB97M-V_kJ_per_mol": -121.9, "note": "By ωB97M-V, with the thermal terms, it lies under a neighbouring minimum, and so is no barrier from that side.", "centre": "Al2", "centre's_charge": 1.53, "centre's_neighbours": [{"atoms": "Al2–As5", "group": "AsH₂, which leaves", "length_ang": 4.141, "bond_order": 0, "charge": -0.46}, {"atoms": "Al2–O1", "group": "OH", "length_ang": 1.763, "bond_order": 0.59, "charge": -0.95, "hydrogen_bonds_accepted": 1, "angle_from_the_leaving_atom": 153}, {"atoms": "Al2–O3", "group": "OH", "length_ang": 1.75, "bond_order": 0.64, "charge": -0.99, "hydrogen_bonds_accepted": 0, "angle_from_the_leaving_atom": 85}, {"atoms": "Al2–O4", "group": "OH₂", "length_ang": 1.815, "bond_order": 0.46, "charge": -0.82, "hydrogen_bonds_accepted": 0, "angle_from_the_leaving_atom": 43}, {"atoms": "Al2–O8", "group": "OH", "length_ang": 1.761, "bond_order": 0.59, "charge": -0.95, "hydrogen_bonds_accepted": 1, "angle_from_the_leaving_atom": 83}], "other_changing_bonds": [{"atoms": "O4–H12", "length_ang": 1.198, "bond_order": 0.43}, {"atoms": "As5–H12", "length_ang": 1.881, "bond_order": 0.47}]}, {"point": "the products' complex", "molecules": "AlH₄O₄⁻ + AsH₃ + 3 H₂O", "free_energy_at_25_C_kJ_per_mol": {"ωB97M-V": -133.1, "PBE0-D3(BJ)": -119.7, "r²SCAN-D4": -131.6, "LC-ωPBE-D3(BJ)": -122.3, "ωB97M-V in C-PCM": -139.6}, "energy_without_thermal_terms_by_ωB97M-V_kJ_per_mol": -197.5, "centre": "Al2", "centre's_charge": 1.49, "centre's_neighbours": [{"atoms": "Al2–As5", "group": "AsH₃, which leaves", "length_ang": 3.941, "bond_order": 0, "charge": 0.11}, {"atoms": "Al2–O1", "group": "OH", "length_ang": 1.774, "bond_order": 0.57, "charge": -0.96, "hydrogen_bonds_accepted": 1}, {"atoms": "Al2–O3", "group": "OH", "length_ang": 1.763, "bond_order": 0.63, "charge": -0.99, "hydrogen_bonds_accepted": 0}, {"atoms": "Al2–O4", "group": "OH", "length_ang": 1.773, "bond_order": 0.58, "charge": -0.94, "hydrogen_bonds_accepted": 1}, {"atoms": "Al2–O9", "group": "OH", "length_ang": 1.775, "bond_order": 0.57, "charge": -0.95, "hydrogen_bonds_accepted": 1}]}], "barrier": {"at_25_C_kJ_per_mol": {"ωB97M-V": 21.5, "PBE0-D3(BJ)": 24.4, "r²SCAN-D4": 20.5, "LC-ωPBE-D3(BJ)": 27.7, "ωB97M-V in C-PCM": 20.9}, "range_over_the_methods_kJ_per_mol": 7.2, "that_range_as_percent_of_ωB97M-V's_barrier": 33, "by_ωB97M-V_it_runs": "from the reactants' complex to saddle 1", "its_parts_by_ωB97M-V_kJ_per_mol": {"energy_in_a_vacuum": 58.0, "the_continuum": -29.4, "zero_point_energy": -6.3, "thermal_enthalpy": -1.0, "minus_T_times_entropy": 0.3}, "the_same_rise_by_the_structures'_B3LYP-D4_kJ_per_mol": 35.2}, "rates": [{"celsius": 25, "barrier_by_ωB97M-V_kJ_per_mol": 21.5, "log10_of_the_rate_per_second_with_1_mol_per_L_of_etchant": {"ωB97M-V": 9.0, "PBE0-D3(BJ)": 8.5, "r²SCAN-D4": 9.2, "LC-ωPBE-D3(BJ)": 7.9, "ωB97M-V in C-PCM": 9.1}}, {"celsius": 80, "barrier_by_ωB97M-V_kJ_per_mol": 21.7, "log10_of_the_rate_per_second_with_1_mol_per_L_of_etchant": {"ωB97M-V": 9.7, "PBE0-D3(BJ)": 9.2, "r²SCAN-D4": 9.8, "LC-ωPBE-D3(BJ)": 8.7, "ωB97M-V in C-PCM": 9.7}}], "net_reaction": {"about": "That bond's reaction with the neutral reagent, between separate molecules in the continuum with no explicit water, each at 1 mol/L but for water, which is pure. Against eight measured equilibria, ωB97M-V's net reactions are 28 kJ/mol (109%) too favourable for the four in which HF replaces a borate's OH, and 6 (47%) off on average for the rest.", "smiles": "O + [OH][Al]([OH])(<-[OH2])[AsH2] >> [AsH3] + [OH][Al]([OH])([OH])<-[OH2]", "free_energy_at_25_C_kJ_per_mol": {"ωB97M-V": -86.1, "PBE0-D3(BJ)": -73.0, "r²SCAN-D4": -85.3, "LC-ωPBE-D3(BJ)": -78.1, "CCSD(T)": -84.4, "ωB97M-V in C-PCM": -84.5}, "energy_without_thermal_terms_by_ωB97M-V_kJ_per_mol": -66.6}, "other_saddles_or_held_points": {"about": "These are the structures' own B3LYP-D4 energies, with no thermal terms, above the reactants' complex. None is on the paths above.", "list": [{"between": ["the reactants' complex", "the products' complex"], "is_a_saddle": true, "energy_kJ_per_mol": 65.7, "changing_bonds_ang": ["Al–As 3.19"]}]}, "starts_in_the_search": 10221, "series": ["Al(OH)₂(H₂O) bound to an element of group V, in which what changes is the group that leaves", "M(OH)₂(H₂O)–AsH₂, in which what changes is the element M", "Al(OH)₂(H₂O)–AsH₂ with each etchant"], "structures_ang": {"the separate cluster": ["O 0.458 1.807 -0.944", "Al -0.248 0.541 0.032", "O -1.891 0.882 0.514", "O -0.658 -0.780 -1.293", "As 1.225 -0.371 1.772", "H 1.418 1.811 -1.053", "H -2.032 1.313 1.367", "H 0.033 -1.028 -1.933", "H -1.110 -1.601 -1.029", "H 2.277 -0.845 0.769", "H 0.527 -1.729 1.798"], "the reactants' complex": ["O -1.198 -0.794 -1.534", "Al 0.195 -1.298 -0.556", "O 1.236 0.149 -0.431", "O -0.452 -1.718 1.045", "As 1.374 -3.235 -1.558", "O 1.221 1.608 1.862", "O -0.004 2.510 -1.270", "O -1.379 0.585 2.203", "O -2.408 1.335 -0.306", "H -1.844 -1.485 -1.738", "H 2.125 0.058 -0.801", "H 1.274 1.078 1.023", "H 0.161 -2.137 1.665", "H 2.200 -2.398 -2.536", "H 2.491 -3.251 -0.514", "H 1.231 2.531 1.571", "H -0.904 2.278 -0.954", "H 0.508 1.700 -1.043", "H -1.111 -0.298 1.839", "H -0.527 1.075 2.200", "H -2.057 0.545 -0.789", "H -2.131 1.162 0.623"], "saddle 1": ["O -1.444 0.372 -0.248", "Al -0.358 0.077 1.111", "O 0.682 1.611 0.999", "O -1.022 0.251 2.718", "As -2.220 -3.074 1.081", "O 2.725 -0.819 -0.967", "O 0.810 -1.223 0.861", "O -0.460 1.456 -2.496", "O 1.917 1.774 -1.198", "H -2.027 -0.382 -0.432", "H 1.239 1.858 1.755", "H 2.539 -1.362 -1.748", "H -1.587 -0.482 3.002", "H -2.883 -2.311 2.237", "H -3.040 -2.301 0.037", "H 2.003 -1.043 -0.313", "H 1.238 1.739 0.123", "H 0.313 -2.065 0.837", "H -0.882 1.063 -1.680", "H -0.953 2.272 -2.670", "H 2.292 0.856 -1.225", "H 1.119 1.733 -1.786"], "intermediate 1": ["O 2.285 -0.449 1.117", "Al 0.929 -1.077 0.194", "O 1.338 -2.576 -0.599", "O 0.515 0.147 -1.117", "As -2.106 -0.879 -2.629", "O -0.175 2.416 0.013", "O -2.360 0.813 0.681", "O -0.511 -1.074 1.200", "O 1.729 2.061 1.974", "H 3.167 -0.495 0.722", "H 0.689 -2.937 -1.219", "H -0.311 -0.145 -1.693", "H 0.292 1.071 -0.764", "H -1.558 -1.090 -4.045", "H -1.804 -2.328 -2.230", "H 0.447 2.373 0.780", "H -1.013 2.009 0.336", "H -0.549 -1.629 1.990", "H -1.727 0.084 0.922", "H -2.639 0.584 -0.221", "H 1.973 1.133 1.712", "H 1.388 1.988 2.877"], "saddle 2": ["O 1.917 -0.437 1.768", "Al 1.031 -1.064 0.379", "O 1.836 -2.478 -0.265", "O 0.971 0.188 -0.933", "As -0.606 -0.739 -3.410", "O -0.363 2.361 0.029", "O -2.406 0.460 -0.212", "O -0.652 -1.280 0.849", "O 0.826 1.933 2.498", "H 2.879 -0.366 1.698", "H 1.482 -2.859 -1.080", "H 0.363 -0.154 -1.908", "H 0.552 1.048 -0.655", "H -1.286 -1.899 -2.677", "H -1.813 0.182 -3.196", "H -0.020 2.267 0.950", "H -1.183 1.815 0.005", "H -0.872 -1.854 1.595", "H -2.300 0.290 -1.164", "H -1.816 -0.221 0.213", "H 1.246 1.055 2.289", "H 0.212 1.752 3.225"], "the products' complex": ["O -1.621 0.047 -0.195", "Al -0.556 -0.544 1.094", "O -1.410 -0.274 2.613", "O -0.192 -2.246 0.758", "As -0.542 3.387 0.816", "O 2.300 -0.360 -1.290", "O 1.564 -3.062 -1.095", "O -0.169 0.311 -2.524", "O 1.055 0.200 1.071", "H -2.043 0.902 -0.037", "H -0.925 -0.461 3.429", "H 0.878 -2.793 -0.420", "H -0.918 -2.877 0.851", "H -0.915 4.866 0.798", "H -1.967 2.943 1.125", "H 0.736 0.113 -2.197", "H 2.159 -1.333 -1.320", "H 1.056 -3.330 -1.875", "H -0.727 3.231 -0.689", "H -0.726 0.228 -1.711", "H 1.903 -0.108 -0.415", "H 1.059 1.159 1.213"]}, "run_times": ["search by a learned potential (OrbMol-v2) plus a model of solvation, 6 runs (11 to 22 atoms): 92 to 968 s each on 16 vCPUs (AMD EPYC, Intel Xeon).", "convergence of saddles, with the descents to their ends, by B3LYP-D4 in C-PCM water, in PySCF, 3 runs (22 atoms): 437 to 540 s each on 8 vCPUs (AMD EPYC, Intel Xeon).", "relaxation of the lowest candidates by B3LYP-D4 in C-PCM water, in PySCF, 4 runs (22 atoms): 42 to 405 s each on 8 vCPUs (AMD EPYC, Intel Xeon).", "vibrations by B3LYP-D4 in C-PCM water, in PySCF, 5 runs (22 atoms): 386 to 521 s each on 16 vCPUs (AMD EPYC, Intel Xeon).", "def2-TZVPD single points in PySCF, in four functionals in SMD water, and in ωB97M-V also in C-PCM and a vacuum, 11 runs (3 to 22 atoms): 18 to 657 s each on 4 vCPUs (AMD EPYC, Intel Xeon).", "relaxation of the lowest candidates by B3LYP-D4 in C-PCM water, in PySCF, 5 runs (3 to 11 atoms): 17 to 145 s each on 4 vCPUs (AMD EPYC).", "vibrations by B3LYP-D4 in C-PCM water, in PySCF, 5 runs (3 to 11 atoms): 7 to 199 s each on 4 vCPUs (AMD EPYC, Intel Xeon).", "search by a learned potential (OrbMol-v2) plus a model of solvation, 3 runs (3 to 10 atoms): 10 to 229 s each on 4 vCPUs (AMD EPYC)."]}